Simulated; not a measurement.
{"formula": "CeNi2Al3", "space_group": "P6/mmm", "property": "relaxed structure and ground state", "method": {"name": "HSEsol", "program": "dft", "in_general": "The crystal is relaxed with density functional theory in a plane-wave PAW code, using HSEsol, a hybrid of PBEsol with a quarter of exact exchange at short range, with spin. DFT starts from a learned potential's guess (PET-MAD or PET-OMat) where that lies near the starting structure, and from the starting structure too where the guess goes far. A few collinear magnetic orders are tried wherever a moment survives, and the relaxation keeps the starting symmetry unless such an order lowers it. All this is at 0 K, for perfectly ordered crystals, without zero-point energy, spin–orbit coupling, a Hubbard U or long-range dispersion forces. Here r²SCAN relaxes each crystal first and searches its magnetic orders. HSEsol then relaxes it again on a coarser k-mesh, and its energy is corrected to the usual mesh by the change that r²SCAN shows between the two. In HSE06, where we tested it, that leaves an error of about 2 meV per atom in an insulator, and up to 20 in a metal. Where both functionals give a crystal no moments and a gap of over 0.15 eV, and r²SCAN shows that the coarser mesh displaces its structure, that is corrected in the same way.", "caveats": ["Elemental Ni's magnetic order and energy are in doubt, since its d orbitals have several states. In our tests in HSE06, a ferromagnet of lower symmetry lay 0.05 eV per atom below the cubic one that was compared.", "Elemental Ce has several states of the f electrons in HSEsol, and we haven't checked that the lowest is found. So a formation energy is less sure than usual.", "HSEsol keeps HSE06's screening length, which HSE06's authors chose partly by its agreement with 13 solids' measured band gaps."]}, "notes": ["Ce's 4f electrons are in the valence. Functionals often place such levels poorly, and we haven't tested HSEsol on them.", "HSEsol began from r²SCAN's result, and ran on a coarser k-mesh. Its energy is corrected to the usual mesh by the change that r²SCAN shows between the two, which in a metal leaves it uncertain by 5 to 20 meV per atom.", "Elemental Ni's magnetic order and energy are in doubt, since its d orbitals have several states. In our tests in HSE06, a ferromagnet of lower symmetry lay 0.05 eV per atom below the cubic one that was compared.", "Elemental Ce has several states of the f electrons in HSEsol, and we haven't checked that the lowest is found. So a formation energy is less sure than usual."], "values": {"volume_Å3_per_atom": 16.15, "density_g_per_cm3": 5.8, "formation_energy_eV_per_atom": -0.673, "band_gap_eV": 0.0, "magnetic_order": "antiferromagnetic", "net_spin_moment_μB_per_formula_unit": 0.0, "largest_atomic_spin_moment_μB": 0.96}, "structure": {"cell": {"a": 5.304, "c": 3.978}, "sites": [["Ce", "1a", 0, 0, 0], ["Ni", "2c", "1/3", "2/3", 0], ["Al", "3g", 0.5, 0, 0.5]], "relaxed_in": "HSEsol", "starting_structure": "a calculated one from the Materials Project", "before_relaxation": {"space_group": "P6/mmm", "cell": {"a": 5.25, "c": 4.016}, "sites": [["Ce", "1a", 0, 0, 0], ["Ni", "2c", "1/3", "2/3", 0], ["Al", "3g", 0.5, 0, 0.5]]}}, "notes_on_the_results": {"notes": ["Relaxed CeNi₂Al₃: space group P6/mmm, 6 atoms in the primitive cell, 16.15 Å³ per atom, 5.80 g/cm³", "Neighbours: Ce has 6 Ni at 3.06 Å, 12 Al at 3.32 Å and 2 Ce at 3.98 Å. Ni has 6 Al at 2.51 Å, 3 Ce at 3.06 Å and 3 Ni at 3.06 Å. Al has 4 Ni at 2.51 Å, 4 Al at 2.65 Å and 4 Ce at 3.32 Å [icosahedron].", "Formation energy: −0.673 eV per atom, from fcc Ce (space group Fm-3m, ferromagnetic in the lowest state that our search found in HSEsol), ferromagnetic fcc Ni (space group Fm-3m) and fcc Al (space group Fm-3m).", "Magnetism: undecided, since HSEsol can't rank its best parallel and opposed orders. The results here are for the one that is antiferromagnetic, with no net moment. Spins are parallel out to 3.98 Å, and opposed in 2/3 of the Ce–Ce pairs at 5.30 Å and in 2/3 at 6.63 Å. The spins form alternating (100) layers, 4.6 Å apart. The moments within atomic spheres, whose radii are about 0.4 of each atom's shortest bond and so grow with it, are Ce ±0.96 μB. r²SCAN searched the magnetic orders from five collinear starts, and its best with opposed spins was then relaxed in HSEsol, as were parallel spins. In HSEsol it lies 3.2 meV per Ce below them, give or take 120 on these k-meshes, which is too little to rank them. The order that can't be ranked against this one has a net moment. In r²SCAN itself, the best order with opposed spins lies 15.3 meV per Ce below parallel spins.", "r²SCAN had relaxed the crystal to 16.11 Å³ per atom.", "Band gap (HSEsol): none, so it is a metal."]}, "run_times": {"this_calculation": ["r²SCAN single point, 15 runs: from 4 s (6 atoms, 441 k-points, light settings) to 4.9 min (6 atoms, 960 k-points, spin-polarised) on 4 vCPUs (AMD EPYC), summing to 16 min.", "r²SCAN single point, 4 runs (12 atoms, spin-polarised): from 38 s (240 k-points, light settings) to 2.1 min (600 k-points) on 16 vCPUs, summing to 6.0 min.", "r²SCAN relaxation (6 atoms, 441 k-points, spin-polarised, 3 steps): 35 s on 4 vCPUs (AMD EPYC).", "r²SCAN relaxation, 2 runs (spin-polarised, 4 steps): 45 s (6 atoms, 1,200 k-points) and 78 s (12 atoms, 600 k-points) on 16 vCPUs.", "HSEsol single point, 4 runs (spin-polarised): from 90 s (6 atoms, 6×6×6 k-mesh) to 10 min (12 atoms, 108 k-points) on 16 vCPUs (AMD EPYC), summing to 16 min.", "PBEsol+U single point, 5 runs (spin-polarised): from 4 s (6 atoms, 36 k-points) to 34 s (12 atoms, 18 k-points) on 4 vCPUs (AMD EPYC), summing to 57 s.", "PBEsol+U search for the lowest filling of the orbitals, 2 runs (spin-polarised, light settings): 4 s (6 atoms, 36 k-points) and 25 s (12 atoms, 18 k-points) on 4 vCPUs (AMD EPYC).", "HSEsol relaxation, 2 runs (spin-polarised, 5 steps): 4.3 min (6 atoms, 6×6×6 k-mesh) and 10 min (12 atoms, 108 k-points) on 16 vCPUs (AMD EPYC).", "Together these used 12 vCPU-hours."]}}